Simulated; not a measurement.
{"material": "amorphous SiO₂/largely crystalline HfO₂ with an oxide layer of 50% Ge and 50% Sr, at 3.6×10¹⁴ cations/cm²", "family": "thinner and thicker dipole layers between amorphous silica and largely crystalline hafnia", "design": {"dopant": "Sr", "codopant": "Ge", "share": 50, "cations": 4}, "added_cations_1e14_per_cm2": {"Ge": 1.81, "Sr": 1.81}, "method": "Learned potentials made this structure. NEP89 quenched the two films, and PET-MAD relaxed them, and then, with every mass set to 25 u, melted the middle of the stack at 5000 K, held it at 3200 K for 4.5 ps, cooled it to 1400 K in 9 ps and then to 100 K, and relaxed it. r²SCAN at 500 eV (PAW, Γ point, dipole correction) then relaxed it for up to 12 steps, towards 0.12 eV/Å. Atoms tagged 0 stayed where the potentials put them, and those tagged 2 moved as one body. The undoped stacks' and crystalline oxides' values were calculated beforehand in the DFT code, with the same PAW files. A threshold shift is the vacuum step of a blank, which is the same stack with a layer of HfO₂, less this stack's. The blank's layer has as many cations as this one. What HSE06 adds to the blank is taken from a blank with eight. No cell was tested for whether bonds still join the silica to the hafnia.", "check_against_measurements": "At this dose the method failed its check. With La, Al and Y, mean shifts from the blank were 0.165 V off, where predicting no shift gives 0.166, though the three came out in the measured order. From the stack with no layer, which wasn't the check's zero, they were 0.05 V off. The measured values were interpolated or scaled from other doses, and the other elements and quantities are unchecked at this one. No measured shift was compared for Ge. Measured with Sr alone, in other stacks: the most negative of five caps of unknown dose (Kirsch et al., Applied Physics Letters, 2008), whose shifts were 0.25 to 0.6 V in size (Sivasubramani et al., VLSI Symposium 2007).", "limits": "There is no silicon channel, gate metal or fixed charge, and the layer was put at the interface by hand. The potentials have no explicit long-range electrostatics. PET-MAD's energies favour large dipoles more than r²SCAN's do, so it probably exaggerates differences between layers. The slab's free faces can set its gap. The melt's height is fixed by an assumed volume for each oxide, which the added thickness mostly repeats.", "note": "This is one small glass. Its step scatters from glass to glass by 0.6 to 1.2 V, depending on the layer, so only the mean of many is a prediction. A state's shares are as the DFT code divides it among the atoms, and another division would give other shares.", "zero_of_the_shifts": "The blank only adds HfO₂ to HfO₂, which should shift nothing, yet its vacuum step lies 0.21 ± 0.05 V from that of the stack with no layer, for an unknown cause. So the zero of these shifts is unsure by about that much, and those from the blank were mostly more negative than the measured ones.", "threshold_shift_of_all_cells_V": {"mean": -0.44, "standard_error": 0.072, "cells": 128, "mean_from_the_stack_with_no_layer": -0.226}, "r2SCAN": {"vacuum_step_hafnia_less_silica_eV": -1.951, "slab_gap_eV": 4.196, "highest_filled_state_shares": {"O": 0.96, "Si": 0.03, "Hf": 0.01, "Ge": 0.0, "Sr": 0.0}, "lowest_empty_state_shares": {"O": 0.48, "Si": 0.01, "Hf": 0.43, "Ge": 0.06, "Sr": 0.02}, "threshold_shift_V": 0.68, "largest_force_left_eV_per_angstrom": 0.09, "dopants": {"Ge": {"effective_coordination_number": 3.95, "oxygen_bond_angstrom": 1.751, "share_of_its_oxygens_on_Si": 0.12, "share_of_its_oxygens_on_Hf": 0.88}, "Sr": {"effective_coordination_number": 5.55, "oxygen_bond_angstrom": 2.592, "share_of_its_oxygens_on_Si": 0.42, "share_of_its_oxygens_on_Hf": 0.83}}, "Si_O_Si_bridges": 42, "oxygens_on_one_Si": 12, "O_O_bonds": 0}, "structure_from_the_learned_potentials": {"cell_angstrom": [10.5, 10.5, 28.0], "elements": "O O Si Si O O O O O Si O O O Si Si Si O O Si O Si O O Si O Si O Si O O O O O O O Si Si O Si O Si Si Si O O O Si Si O Si O O O O Si O O Si O O O O O O Si O O O O O Si O Hf O O O O Hf Hf Hf O O O O O Hf O Hf O Hf O O O O Hf Hf O O Hf O O O Hf Hf Hf O O O O Hf O O Hf O O Hf Hf O O O O O O O O Hf O Hf O O O O Hf O O O Hf Hf O Hf O O Hf O O Ge Sr O O Sr O Ge O O", "tags": "0101110001010011111010110011101101100000001000010100000110111011010100112212122211112121211122221212111212221122211211221221111211121221222112121111111111", "positions_angstrom": [[4.548, 9.423, 6.315], [9.817, 3.428, 9.396], [1.286, 8.733, 8.924], [0.3, 2.187, 9.877], [3.899, 1.882, 11.118], [3.005, 7.89, 15.539], [8.358, 1.677, 8.485], [8.595, 7.397, 7.778], [8.01, 4.345, 7.59], [4.214, 5.573, 10.114], [7.079, 8.586, 5.825], [10.092, 0.9, 10.618], [4.397, 6.359, 8.702], [4.321, 5.8, 7.205], [8.428, 0.441, 17.28], [1.933, 9.311, 11.918], [8.896, 8.617, 10.109], [6.635, 5.912, 12.992], [9.479, 6.01, 11.636], [0.946, 1.65, 8.467], [9.361, 7.328, 9.203], [2.76, 8.645, 8.236], [5.964, 1.538, 9.712], [3.61, 1.361, 12.636], [8.089, 6.135, 5.599], [7.242, 4.876, 6.246], [6.663, 8.288, 11.55], [4.559, 2.404, 9.755], [5.144, 8.056, 13.582], [6.336, 0.711, 5.343], [2.662, 5.647, 10.56], [2.464, 7.814, 12.311], [6.229, 2.314, 7.382], [7.892, 6.912, 15.17], [2.545, 2.377, 13.342], [0.662, 1.818, 6.856], [0.393, 9.435, 6.249], [3.767, 2.085, 8.317], [6.037, 2.273, 5.785], [2.039, 2.406, 6.28], [8.977, 3.139, 8.054], [6.831, 1.205, 8.383], [9.92, 0.395, 12.159], [0.237, 0.528, 5.95], [6.647, 10.227, 7.762], [4.456, 2.57, 5.644], [3.451, 2.866, 6.9], [8.232, 8.615, 11.597], [1.895, 8.942, 5.808], [1.988, 6.294, 11.878], [9.952, 2.892, 6.771], [6.951, 3.549, 5.273], [3.434, 4.455, 7.182], [9.718, 8.455, 5.656], [8.378, 7.651, 6.191], [4.737, 4.035, 9.92], [1.215, 2.886, 10.98], [3.227, 8.516, 6.662], [8.513, 10.054, 12.292], [9.571, 4.676, 12.498], [0.504, 9.714, 12.614], [3.613, 6.975, 6.335], [4.728, 2.047, 16.549], [4.891, 6.46, 11.273], [6.135, 9.835, 6.265], [8.882, 6.046, 10.116], [0.512, 7.299, 9.101], [8.862, 7.344, 12.454], [0.296, 9.447, 7.862], [5.799, 5.492, 6.639], [5.832, 7.162, 12.376], [1.621, 9.418, 10.331], [1.387, 0.119, 21.197], [5.222, 8.873, 20.718], [1.049, 0.038, 19.051], [0.019, 0.123, 22.67], [6.709, 5.469, 17.048], [9.224, 1.868, 22.297], [1.386, 7.119, 21.196], [9.224, 8.867, 22.3], [1.95, 5.246, 13.103], [0.46, 3.769, 14.866], [3.337, 9.283, 18.047], [9.552, 3.574, 18.151], [5.267, 7.122, 22.676], [10.178, 8.953, 18.59], [8.079, 0.118, 22.725], [5.438, 5.373, 18.591], [2.499, 1.869, 20.913], [10.382, 5.514, 18.45], [1.791, 5.345, 17.24], [0.559, 8.401, 16.884], [0.02, 7.122, 22.67], [8.079, 3.619, 22.724], [3.971, 8.868, 22.301], [6.636, 7.119, 21.202], [1.126, 7.196, 19.087], [10.472, 5.375, 20.713], [5.966, 2.02, 15.032], [7.747, 1.869, 20.914], [8.464, 9.309, 17.052], [9.041, 0.396, 18.802], [7.691, 7.259, 17.068], [1.386, 3.619, 21.196], [5.102, 8.764, 18.573], [8.078, 7.118, 22.727], [5.267, 0.121, 22.674], [7.748, 5.37, 20.913], [4.943, 1.158, 13.582], [5.546, 1.937, 18.363], [7.75, 8.868, 20.914], [5.268, 3.621, 22.676], [3.971, 5.368, 22.302], [0.463, 6.613, 11.535], [9.638, 1.389, 16.64], [3.972, 1.868, 22.303], [0.188, 1.806, 18.542], [6.476, 7.187, 19.028], [10.472, 8.873, 20.713], [5.221, 5.374, 20.719], [4.842, 5.944, 15.326], [0.019, 3.62, 22.668], [2.826, 3.62, 22.724], [6.002, 0.066, 18.998], [1.686, 2.4, 17.153], [9.494, 3.506, 16.08], [4.038, 6.781, 18.311], [6.636, 0.118, 21.202], [1.226, 3.718, 19.204], [6.482, 3.549, 19.045], [9.111, 7.144, 18.588], [2.827, 0.119, 22.725], [6.676, 5.202, 14.815], [10.472, 1.874, 20.711], [2.5, 8.869, 20.91], [4.049, 3.776, 18.38], [9.223, 5.369, 22.298], [6.635, 3.619, 21.202], [5.22, 1.874, 20.718], [0.681, 3.325, 12.865], [5.769, 8.32, 16.584], [2.826, 7.119, 22.723], [2.381, 7.673, 17.437], [2.499, 5.369, 20.912], [10.019, 1.688, 13.104], [2.389, 3.8, 17.898], [10.315, 7.09, 14.618], [7.73, 3.391, 15.167], [9.593, 5.549, 16.576], [3.08, 4.186, 14.918], [3.023, 10.357, 12.429], [4.698, 7.674, 15.223], [5.353, 3.694, 14.374], [7.063, 1.232, 16.909]]}, "structure_after_r2SCAN": {"cell_angstrom": [10.5, 10.5, 28.0], "elements": "O O Si Si O O O O O Si O O O Si Si Si O O Si O Si O O Si O Si O Si O O O O O O O Si Si O Si O Si Si Si O O O Si Si O Si O O O O Si O O Si O O O O O O Si O O O O O Si O Hf O O O O Hf Hf Hf O O O O O Hf O Hf O Hf O O O O Hf Hf O O Hf O O O Hf Hf Hf O O O O Hf O O Hf O O Hf Hf O O O O O O O O Hf O Hf O O O O Hf O O O Hf Hf O Hf O O Hf O O Ge Sr O O Sr O Ge O O", "tags": "0101110001010011111010110011101101100000001000010100000110111011010100112212122211112121211122221212111212221122211211221221111211121221222112121111111111", "positions_angstrom": [[4.548, 9.423, 6.315], [9.813, 3.419, 9.403], [1.286, 8.733, 8.924], [0.297, 2.177, 9.871], [3.885, 1.858, 11.09], [3.002, 7.689, 15.494], [8.358, 1.677, 8.485], [8.595, 7.397, 7.778], [8.01, 4.345, 7.59], [4.23, 5.553, 10.101], [7.079, 8.586, 5.825], [10.108, 0.882, 10.614], [4.397, 6.359, 8.702], [4.321, 5.8, 7.205], [8.434, 0.282, 17.212], [1.934, 9.267, 11.912], [8.913, 8.607, 10.107], [6.684, 5.867, 12.923], [9.48, 5.975, 11.628], [0.946, 1.65, 8.467], [9.364, 7.318, 9.198], [2.76, 8.645, 8.236], [5.969, 1.535, 9.712], [3.618, 1.303, 12.592], [8.089, 6.135, 5.599], [7.242, 4.876, 6.246], [6.69, 8.266, 11.539], [4.565, 2.395, 9.742], [5.175, 8.0, 13.563], [6.336, 0.711, 5.343], [2.68, 5.601, 10.558], [2.449, 7.766, 12.311], [6.229, 2.314, 7.382], [7.946, 6.774, 15.125], [2.561, 2.315, 13.315], [0.662, 1.818, 6.856], [0.393, 9.435, 6.249], [3.767, 2.085, 8.317], [6.037, 2.273, 5.785], [2.039, 2.406, 6.28], [8.977, 3.139, 8.054], [6.831, 1.205, 8.383], [9.939, 0.365, 12.15], [0.237, 0.528, 5.95], [6.647, 10.227, 7.762], [4.456, 2.57, 5.644], [3.451, 2.866, 6.9], [8.258, 8.592, 11.593], [1.895, 8.942, 5.808], [1.996, 6.244, 11.869], [9.952, 2.892, 6.771], [6.951, 3.549, 5.273], [3.434, 4.455, 7.182], [9.718, 8.455, 5.656], [8.378, 7.651, 6.191], [4.76, 4.022, 9.914], [1.218, 2.878, 10.969], [3.227, 8.516, 6.662], [8.531, 10.032, 12.289], [9.576, 4.653, 12.522], [0.517, 9.688, 12.615], [3.613, 6.975, 6.335], [4.774, 1.985, 16.451], [4.898, 6.442, 11.261], [6.135, 9.835, 6.265], [8.878, 6.036, 10.11], [0.512, 7.299, 9.101], [8.898, 7.326, 12.445], [0.296, 9.447, 7.862], [5.799, 5.492, 6.639], [5.864, 7.126, 12.344], [1.616, 9.399, 10.336], [1.355, -0.053, 21.14], [5.19, 8.701, 20.66], [1.034, -0.142, 18.995], [-0.013, -0.05, 22.612], [6.705, 5.314, 16.966], [9.192, 1.696, 22.24], [1.354, 6.947, 21.138], [9.192, 8.695, 22.242], [1.955, 5.2, 13.101], [0.527, 3.658, 14.865], [3.323, 9.107, 18.004], [9.555, 3.393, 18.09], [5.235, 6.95, 22.618], [10.164, 8.785, 18.522], [8.047, -0.054, 22.668], [5.452, 5.208, 18.526], [2.467, 1.697, 20.856], [10.371, 5.34, 18.384], [1.799, 5.178, 17.196], [0.554, 8.222, 16.829], [-0.012, 6.95, 22.613], [8.047, 3.447, 22.667], [3.939, 8.695, 22.244], [6.604, 6.947, 21.145], [1.117, 7.029, 19.029], [10.44, 5.202, 20.655], [6.012, 1.921, 14.934], [7.715, 1.697, 20.856], [8.462, 9.154, 16.985], [9.027, 0.24, 18.739], [7.694, 7.101, 17.008], [1.354, 3.447, 21.139], [5.092, 8.6, 18.52], [8.046, 6.946, 22.669], [5.235, -0.051, 22.617], [7.716, 5.198, 20.855], [4.963, 1.079, 13.512], [5.561, 1.787, 18.267], [7.718, 8.696, 20.856], [5.236, 3.449, 22.619], [3.939, 5.196, 22.245], [0.475, 6.54, 11.511], [9.654, 1.215, 16.575], [3.94, 1.696, 22.245], [0.189, 1.63, 18.481], [6.466, 7.016, 18.979], [10.44, 8.701, 20.656], [5.189, 5.202, 20.661], [4.902, 5.824, 15.22], [-0.013, 3.448, 22.611], [2.794, 3.448, 22.667], [5.979, -0.096, 18.924], [1.704, 2.203, 17.117], [9.528, 3.332, 16.017], [4.045, 6.604, 18.234], [6.604, -0.054, 21.145], [1.223, 3.548, 19.146], [6.478, 3.385, 18.987], [9.1, 6.975, 18.533], [2.795, -0.054, 22.667], [6.73, 5.087, 14.715], [10.44, 1.702, 20.654], [2.468, 8.697, 20.852], [4.047, 3.622, 18.32], [9.191, 5.197, 22.241], [6.603, 3.447, 21.145], [5.188, 1.702, 20.661], [0.707, 3.285, 12.849], [5.764, 8.178, 16.536], [2.794, 6.946, 22.666], [2.384, 7.496, 17.395], [2.467, 5.197, 20.854], [10.034, 1.656, 13.1], [2.386, 3.625, 17.841], [10.395, 6.964, 14.583], [7.78, 3.272, 15.082], [9.607, 5.367, 16.529], [3.144, 4.089, 14.879], [3.039, 10.301, 12.402], [4.702, 7.544, 15.173], [5.41, 3.585, 14.262], [7.081, 1.1, 16.853]]}, "run_times": ["melt and quench of 2 cells with the learned potential PET-MAD, 64 runs (154 atoms): 1,842 to 5,367 s each on 4 vCPUs (AMD EPYC, Intel Xeon).", "r²SCAN relaxation, 128 runs (154 atoms): 109 to 813 s each on 16 vCPUs (AMD EPYC, Intel Xeon).", "HSE06 single point, 4 runs (154 atoms): 447 to 645 s each on 16 vCPUs (AMD EPYC)."]}